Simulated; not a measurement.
{"formula": "Zr2Co3Pt3", "space_group": "Pmmm", "property": "magnetic ground state among collinear orders", "method": {"name": "r²SCAN", "program": "dft", "known_error": "On metals of V to Ni other than oxides and halides in our tests, it told rightly whether a magnet has a net moment or is an antiferromagnet in 82 of 96, made strong magnets' net moments 14% too large on average, and gave moments to 13 of 22 that have no magnetic order. Its competing phases and elements may have used any of our builds. Put on one zero, their energies agreed within 0.13 meV per atom in nine of ten, but about one magnetic run in fifty ended in another state."}, "notes": ["The moments are spins alone, and a site's is that within a sphere whose radius is about 0.4 of its atom's shortest bond.", "A label such as Co1 counts that element's sites, in the structure's order.", "The values with spin–orbit coupling rest on a further run, with no atom moved and the spins started along c. All the others leave it out.", "Moments that are too large can reverse the polarisation's sign, as they do in iron.", "r²SCAN puts the magnetic metals Cr, Fe and Co too low in energy beside many of their compounds, so one that has been made can seem unstable, most of all where that element is among its competing phases.", "In our tests r²SCAN made most magnetic metals' net moments too large, a few by over half. A weak moment can be several times too large, and even a large one may not be real."], "caution": "Some of these results are doubtful; see the notes after them.", "structure": {"cell": {"a": 3.906, "b": 3.894, "c": 7.74}, "sites": [["Zr", "2q", 0, 0, 0.2394], ["Co", "1b", 0.5, 0, 0], ["Co", "1e", 0, 0.5, 0], ["Co", "1g", 0, 0.5, 0.5], ["Pt", "1d", 0.5, 0, 0.5], ["Pt", "2t", 0.5, 0.5, 0.2427]], "relaxed_in": "r²SCAN", "starting_structure": "a guess, made by putting other elements into a known structure and scaling its cell"}, "values": {"magnetic_order": "ferromagnetic", "kind_of_order_is_decided_in_this_method": true, "net_moment_μB_per_formula_unit": 2.65, "magnetisation_T": 0.26, "site_moments_μB": {"Zr": -0.25, "Co1": 1.25, "Co2": 1.14, "Co3": 1.53, "Pt1": 0.04}, "spin_polarisation_at_fermi_level_percent": -80, "with_spin_orbit": {"sizes_of_spin_moments_μB": {"Zr": 0.24, "Co": {"from": 1.16, "to": 1.54}}, "net_spin_moment_μB_per_formula_unit": 2.76}, "without_it_on_the_same_k_points": {"sizes_of_spin_moments_μB": {"Zr": 0.25, "Co": {"from": 1.16, "to": 1.54}}, "net_spin_moment_μB_per_formula_unit": 2.75}, "list_of_orders": [{"order": "parallel spins", "energy_meV_per_magnetic_atom": 0}, {"order": "spins opposed in none of the Co1–Co2 pairs at 2.76 Å and half of the Co2–Co3 pairs at 3.87 Å", "energy_meV_per_magnetic_atom": 46}, {"order": "spins opposed in half of the Co1–Co2 pairs at 2.76 Å and none of the Co2–Co3 pairs at 3.87 Å", "energy_meV_per_magnetic_atom": 67}]}, "ground_state": {"method": "r²SCAN", "program": "dft", "energy_above_hull_meV_per_atom": 99}, "notes_on_the_results": {"notes": ["By their coarse meshes of k-points, the list's energies can be several meV off.", "The polarisation is averaged over about 0.1 eV, and is negative since it favours the minority spin.", "The opposed moments on Zr are too small to count in the order's name, and over 0.5 μB they would make it ferrimagnetic.", "This is the lowest state found from 16 collinear starts. The list's distances and energies, per Co, are from rougher runs with fewer k-points, on the structure relaxed from parallel spins. With the two compared states relaxed and with the full k-points, the best other state lies 44 meV per Co higher. The list leaves out further states, from +82 up."]}}